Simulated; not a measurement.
{"formula": "Na6Be2O5", "space_group": "P4_2/mnm", "property": "relaxed structure and formation energy", "method": {"name": "r²SCAN", "program": "dft", "known_error": "On oxides and halides in our tests, it missed measured formation enthalpies by 0.07 eV per atom and volumes by 1% on average. Its competing phases and elements may have used any of our builds. Put on one zero, their energies agreed within 0.13 meV per atom in nine of ten, but about one magnetic run in fifty ended in another state."}, "notes": ["A learned potential took the relaxation's first steps, and DFT finished it. No distortion of lower symmetry was looked for, except any that an order of spins or orbitals brings, so the crystal may be unstable against one.", "The hull is built from a list of measured and predicted phases of these elements, in the same method. Most of those were relaxed by a learned potential and then loosely by DFT, which in a few left the potential's cell as it was.", "A label such as Na1 counts that element's sites, in the structure's order.", "The formation energy is relative to bcc Na, hcp Be and O₂ molecules.", "Our list of phases has no other structure of this formula, so none was compared.", "The gap in r²SCAN is typically 20 to 30% too narrow, by our tests."], "values": {"formation_energy_eV_per_atom": -1.922, "energy_above_hull_meV_per_atom": 0, "cohesive_energy_eV_per_atom": 4.1, "band_gap_eV": 2.6, "gap_is_direct": false, "least_direct_gap_eV": 2.9, "density_g_per_cm3": 2.43, "volume_Å3_per_atom": 12.42, "magnetic_order": "none", "dimensions_of_bonding": 3, "is_polar": false, "nearest_neighbours_Å": {"Be–O": 1.54, "Na–O": 2.25}, "neighbours": {"Na1": "4 O at 2.35 Å [NaO₄ tetrahedron, angles 105 to 118°]", "Na2": "5 O (3 at 2.25 and 2 at 2.48 Å)", "Na3": "5 O (4 at 2.51 and 1 at 2.69 Å) and 1 Na at 2.58 Å", "Be": "3 O (2 at 1.54 and 1 at 1.56 Å) [BeO₃ trigonal plane]", "O1": "2 Be at 1.56 Å (180° apart) and 4 Na (2 at 2.25 and 2 at 2.69 Å)", "O2": "1 Be at 1.54 Å and 6 Na at 2.25 to 2.51 Å"}, "shortest_distances_of_other_pairs_Å": {"Na–Be": 2.73, "Be–Be": 3.12}, "lowest_mixture_of_other_formulas": [{"formula": "Na2BeO2", "space_group": "P2_1/c", "share_of_atoms": 0.769, "formation_energy_eV_per_atom": -2.075, "structure_is_from": "the Materials Project"}, {"formula": "Na2O", "space_group": "Fm-3m", "share_of_atoms": 0.231, "formation_energy_eV_per_atom": -1.356, "structure_is_from": "the Materials Project"}], "energy_above_that_mixture_meV_per_atom": -13}, "measured": ["Measured on Na6Be2O5 (tetragonal): density 2.38 g/cm³."], "structure": {"cell": {"a": 5.629, "c": 10.188}, "sites": [["Na", "4d", 0, 0.5, 0.25], ["Na", "4e", 0, 0, 0.2205], ["Na", "4f", 0.3377, 0.3377, 0], ["Be", "4g", 0.1957, 0.8043, 0], ["O", "2a", 0, 0, 0], ["O", "8j", 0.2101, 0.2101, 0.3677]], "relaxed_in": "r²SCAN", "before_relaxation": {"source": "a guess, made by putting other elements into another crystal's structure, and relaxing or resizing it with learned potentials", "space_group": "P4_2/mnm", "cell": {"a": 5.622, "c": 10.146}, "sites": [["Na", "4d", 0, 0.5, 0.25], ["Na", "4e", 0, 0, 0.2213], ["Na", "4f", 0.3362, 0.3362, 0], ["Be", "4g", 0.1961, 0.8039, 0], ["O", "2a", 0, 0, 0], ["O", "8j", 0.2103, 0.2103, 0.3672]]}}, "notes_on_the_results": {"notes": ["Through its 4 O, Na1 shares edges with 4 Na, and corners with 12 Na (Na–O–Na 86 to 143°) and 4 Be. Through its 5 O, Na2 shares edges with 6 Na and 2 Be, and corners with 11 Na (Na–O–Na 90 to 180°) and 2 Be. Through its 5 O, Na3 shares a face with 1 Na, edges with 2 Na and 2 Be, and corners with 15 Na (Na–O–Na 86 to 180°) and 2 Be. Through its 3 O, Be shares edges with 4 Na, and corners with 8 Na and 1 Be (Be–O–Be 180°).", "The relaxed crystal is itself among the listed phases, one built by analogy with a form of K₂Na₄Be₂O₅.", "No moments survive from a start with parallel spins.", "The band gap is indirect, from a point near k = (0.38, 0.12, 0) to Γ. The least direct gap lies at a point near k = (0.04, 0.04, 0). Here k is in the reciprocal axes of the conventional cell."]}, "run_times": {"relaxation_and_ground_state": ["The learned potential PET-MAD, first guess at the structure, which DFT may not use (26 atoms): 10 s on 4 vCPUs (AMD EPYC).", "r²SCAN single point, 2 runs (26 atoms): 16 s (36 k-points, spin-polarised) and 24 s (128 k-points) on 4 vCPUs (Intel Xeon).", "r²SCAN relaxation (26 atoms, 36 k-points, 5 steps): 5 s on 16 vCPUs (AMD EPYC).", "r²SCAN single point with band energies (26 atoms, 36 k-points, bands at 43 k-points): 8 s on 16 vCPUs (Intel Xeon).", "r²SCAN single point with band energies, 2 runs (26 atoms, 36 k-points): 12 s (bands at 10 k-points) and 16 s (bands at 17 k-points) on 4 vCPUs (Intel Xeon).", "Together these used 8.7 vCPU-minutes."]}}